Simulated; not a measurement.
{"formula": "InBS2", "space_group": "R-3m", "property": "electronic permittivity and Born charges", "method": {"name": "HSE06 perturbation theory, with the ions held, on the structure from r²SCAN", "program": "dft", "known_error": "In our tests of HSE06 on 19 crystals without moments, the electronic permittivity was typically 2% from the measured one, and at worst 35% too low."}, "notes": ["The indices and the reflectance, at normal incidence, hold well below the gap and above the vibrations, and the polarisability is by Clausius and Mossotti's relation. A single permittivity is a mean over directions, and the single index and the reflectance follow from the mean electronic permittivity. The principal indices are listed lowest first, and the birefringence is their spread.", "Tensors have x along a and y in the plane of a and b, and a Born tensor is that of the atom at its site's listed position, with a row for each direction of the field. An element's sites are numbered in the structure's order.", "The structure's stability wasn't tested in HSE06.", "The remaining notes are on the crystal's structure and ground state.", "The gap in r²SCAN is typically 20 to 30% too narrow, by our tests."], "caution": "Some of these results are doubtful; see the notes after them.", "values": {"electronic_permittivity": 7.47, "refractive_index": 2.73, "principal_refractive_indices": [2.584, 2.804, 2.804], "birefringence": 0.221, "reflectance_below_the_gap": 0.215, "electronic_polarisability_Å3_per_formula_unit": 13.6, "electronic_permittivity_tensor": [[7.86, 0, 0], [0, 7.86, 0], [0, 0, 6.68]], "born_charges_e": [{"site": "In", "mean": 2.27, "tensor": [[2.43, 0.02, -0.54], [0.02, 2.46, 0.31], [-0.39, 0.22, 1.93]]}, {"site": "B", "mean": 1.59, "tensor": [[1.79, -0.08, 0.56], [-0.08, 1.7, -0.32], [0.25, -0.15, 1.29]]}, {"site": "S1", "mean": -1.87, "tensor": [[-1.78, -0.44, 0.14], [-0.44, -2.29, -0.08], [0.18, -0.1, -1.56]]}, {"site": "S2", "mean": -1.99, "tensor": [[-1.79, -0.64, -0.37], [-0.64, -2.52, 0.21], [-0.2, 0.11, -1.66]]}]}, "structure": {"cell": {"a": 9.951, "c": 17.533}, "sites": [["In", "18h", 0.1374, 0.8626, 0.0829], ["B", "18h", 0.1022, 0.8978, 0.2948], ["S", "18h", 0.1068, 0.8932, 0.7392], ["S", "18h", 0.1246, 0.8754, 0.4064]], "relaxed_in": "r²SCAN", "starting_structure": "a calculated one from the Alexandria database"}, "ground_state": {"method": "r²SCAN", "program": "dft", "energy_above_hull_meV_per_atom": 160, "magnetic_order": "none"}, "notes_on_the_results": {"notes": ["Those differ slightly, which adds to the error of any difference between the runs, and can by itself fail a check.", "The field's first k-mesh was too coarse, so HSE06's response is from a finer one."]}, "run_times": {"this_property": ["HSE06 single point (24 atoms, 9 k-points): 9 s on 16 vCPUs (AMD EPYC).", "HSE06 DFPT permittivity and Born charges with their ground state (24 atoms, 9 k-points): 6.8 min on 32 vCPUs (Intel Xeon).", "r²SCAN DFPT permittivity and Born charges with their ground state (24 atoms, 9 k-points): 49 s on 16 vCPUs (Intel Xeon).", "r²SCAN DFPT permittivity and Born charges with their ground state (24 atoms, 50 k-points, further k-points of its own for the field's response): 38 s on 16 vCPUs (AMD EPYC).", "HSE06 DFPT permittivity and Born charges with their ground state (24 atoms, 50 k-points, further k-points of its own for the field's response): 2.0 min on 32 vCPUs (Intel Xeon).", "Together these used 5.1 vCPU-hours."]}}